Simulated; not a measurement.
{"formula": "Li2PaSe3", "space_group": "Immm", "property": "refractive index and optical absorption", "method": {"name": "r²SCAN by independent particles, moved to HSE06's gap, without excitons, local fields, phonons or spin–orbit coupling", "program": "dft", "known_error": "We have no test on magnets, and in our tests on 54 other crystals with direct gaps over 1.2 eV, it missed the refractive index measured below the gap by 3% on average."}, "notes": ["Spin–orbit coupling, which is left out, splits a partly filled f shell, and may change the gap and this spectrum markedly.", "The onsets share the error of HSE06's gap. We have no test on such magnets, and in our tests on four magnetic dioxides of actinides HSE06 missed the measured gap by 0.3 eV on average.", "The remaining notes are on the crystal's structure and ground state.", "Few compounds of Pa have been made, so a missing competing phase is likelier than usual.", "A partly filled 5f shell has several states in r²SCAN, and a calculation can end in one that is up to 0.1 eV per atom above the lowest, with another gap and another ranking of the magnetic orders.", "r²SCAN puts the filled 5f levels of protactinium too high and the empty ones too low, so the real gap may be much wider than r²SCAN's.", "With spin–orbit coupling a gap in r²SCAN is usually too narrow, so it needn't be nearer the real one than the gap without.", "r²SCAN can choose the wrong magnetic order, or give one to a crystal that really has none."], "caution": "Some of these results are doubtful; see the notes after them.", "values": {"refractive_index_at_long_wavelengths": 2.4, "electronic_permittivity": 5.74, "refractive_index_at_589_nm": 2.57, "refractive_index_at_589_nm_by_polarisation": {"along a": 2.62, "along b": 2.63, "along c": 2.48}, "birefringence_at_long_wavelengths": 0.12, "birefringence_at_589_nm": 0.157, "abbe_number": null, "onset_of_direct_absorption_at_1_per_μm_eV": 2.16, "onset_above_band_gap_eV": 0.08, "onset_of_direct_absorption_at_10_per_μm_eV": 3.86, "direct_absorption_at_589_nm_per_μm": 0.13, "efficiency_of_an_ideal_solar_cell_0.5_μm_thick_by_direct_absorption_percent": 14.8}, "structure": {"cell": {"a": 4.126, "b": 5.694, "c": 11.915}, "sites": [["Li", "4i", 0, 0, 0.3397], ["Pa", "2a", 0, 0, 0], ["Se", "2d", 0.5, 0, 0.5], ["Se", "4j", 0.5, 0, 0.166]], "relaxed_in": "r²SCAN", "starting_structure": "a calculated one from the Alexandria database"}, "ground_state": {"method": "r²SCAN", "program": "dft", "energy_above_hull_meV_per_atom": 0, "magnetic_order": "antiferromagnetic"}, "notes_on_the_results": {"notes": ["Every transition is moved up by 1.31 eV, which makes the least direct gap 2.10 eV, as in HSE06. That is also its band gap, to within 0.02 eV.", "The transition across r²SCAN's least direct gap is forbidden or nearly so: its Kane energy 2|p|²/m is under 0.01 eV. The first transition at that point whose mean Kane energy is 1 eV or more lies 2.50 eV higher.", "Some polarisation reaches 1 per μm at 2.13 eV, and at 2.31 eV all of them do, a spread of 0.18 eV. By axis, it is first reached at 2.23 eV along a, 2.13 eV along b and 2.29 eV along c. In between, the strongest absorption falls back to 1.2 per μm, at 2.25 eV.", "Up to 9 eV, the mean ε₂, smoothed by 0.1 eV, has peaks of 0.46 at 2.6 eV, 8.7 at 4.9 eV, 6.4 at 6.3 eV and 9.6 at 8.3 eV.", "Light of 589 nm lies above the direct gap, so the index there is the real part of a complex one, which we haven't tested and which can change fast with the wavelength. The mean index rises by 0.0823 from 656 to 486 nm, for an Abbe number of 19.2, which doesn't count, since the crystal absorbs at or near those wavelengths.", "Sunlight (AM1.5G) offers 12.9 mA/cm² above the band gap of 2.08 eV, of which a film 500 nm thick on a mirror, with no reflection at its front, absorbs 9.1. With only the radiative loss of a perfect absorber with that gap, a film's efficiency would be 14.8%. That is as uncertain as the absorption near the edge.", "The shift exceeds the gap that it corrects, so the strength of the absorption near the edge is uncertain. Where that absorption is strong, the index is uncertain too, even at long wavelengths. In a magnet one shift for all transitions is crude, and those within an ion's own shell, which colour many such crystals, are missing. With Pa, spin–orbit coupling could lower the edge by anything from almost nothing to about 1.2 eV, and no value from this spectrum is corrected for that. If p, d or f levels of Pa form a band edge, spin–orbit coupling mixes them, which can brighten a weak or forbidden transition, though not one that parity forbids, and can shrink the spread between polarisations. r²SCAN misplaces the f levels of Pa, so the transitions from or to them are unreliable.", "The order of its spins splits polarisations that the given structure makes alike, so the spread of the onsets is unsure, and the birefringence may owe something to that order.", "The remaining notes are on the crystal's structure and ground state.", "The ground state's moments on protactinium are the spins alone, without the orbital moments that spin–orbit coupling brings. The real moments on protactinium, and their order, may be quite different, or they may vanish."]}, "run_times": {"this_property": ["HSE06 single point with band energies, 2 runs (12 atoms, 3×3×3 k-mesh, bands at 7 k-points, spin-polarised): 5.7 to 6.1 min each on 16 vCPUs (Intel Xeon).", "PBEsol+U single point, 2 runs (12 atoms, 8 k-points, spin-polarised): 12 to 34 s each on 4 vCPUs (Intel Xeon).", "PBEsol+U search for the lowest filling of the orbitals (12 atoms, 8 k-points, spin-polarised, light settings): 84 s on 4 vCPUs (Intel Xeon).", "r²SCAN single point with independent-particle optics, 2 runs (12 atoms, 160 k-points, spin-polarised): 26 s (1 k-point for the optics, 42 empty bands) and 15 min (77 empty bands, k·p interpolation between the k-points) on 16 vCPUs.", "Together these used 7.4 vCPU-hours."]}}